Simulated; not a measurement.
{"formula": "Sc3Pd2Ga9", "space_group": "Immm", "property": "relaxed structure and formation energy", "method": {"name": "r²SCAN", "program": "dft", "known_error": "On alloys and other crystals with few anions or none in our tests, it missed measured formation enthalpies by 0.05 eV per atom and volumes by 1.5% on average. Its competing phases and elements may have used any of our builds. Put on one zero, their energies agreed within 0.13 meV per atom in nine of ten, but about one magnetic run in fifty ended in another state."}, "notes": ["A learned potential took the relaxation's first steps, and DFT finished it. No distortion of lower symmetry was looked for, except any that an order of spins or orbitals brings, so the crystal may be unstable against one.", "The hull is built from a list of measured and predicted phases of these elements, in the same method. Most of those were relaxed by a learned potential and then loosely by DFT, which in a few left the potential's cell as it was.", "In our tests the cohesive energies of 22 transition metals missed by 0.4 eV per atom on average, and a compound carries its elements' errors in proportion.", "The states at the Fermi level are averaged over about 0.1 eV.", "A label such as Sc1 counts that element's sites, in the structure's order.", "The formation energy is relative to hcp Sc (ferromagnetic in r²SCAN, unlike the real metal; the moments lower that metal by about 40 meV per Sc atom), fcc Pd (ferromagnetic in r²SCAN, unlike the real metal; the moments lower that metal by about 10 meV per Pd atom) and α-Ga.", "Our list of phases has no other structure of this formula, so none was compared."], "values": {"formation_energy_eV_per_atom": -0.61, "energy_above_hull_meV_per_atom": 7, "cohesive_energy_eV_per_atom": 3.88, "band_gap_eV": 0.0, "states_at_fermi_level_per_eV_per_atom": 0.22, "unenhanced_sommerfeld_coefficient_mJ_per_K2_per_mol_of_atoms": 0.51, "density_g_per_cm3": 6.93, "volume_Å3_per_atom": 16.68, "magnetic_order": "none", "dimensions_of_bonding": 3, "is_polar": false, "nearest_neighbours_Å": {"Ga–Ga": 2.44, "Pd–Ga": 2.57, "Sc–Ga": 2.96}, "neighbours": {"Sc1": "12 Ga (8 at 3.03 and 4 at 3.16 Å) and 2 Sc at 3.58 Å", "Sc2": "14 Ga at 2.96 to 3.51 Å, 2 Pd at 2.98 Å and 1 Sc at 3.58 Å", "Pd": "8 Ga (2 at 2.57, 2 at 2.66 and 4 at 2.70 Å) and 2 Sc at 2.98 Å", "Ga1": "4 Ga at 2.63 Å, 4 Pd at 2.66 Å and 4 Sc at 3.22 Å", "Ga2": "4 Ga (2 at 2.53 and 2 at 2.63 Å), 2 Pd at 2.70 Å and 4 Sc (2 at 2.98, 1 at 3.16 and 1 at 3.26 Å)", "Ga3": "4 Ga (1 at 2.44, 2 at 2.53 and 1 at 2.63 Å), 1 Pd at 2.57 Å and 4 Sc (2 at 2.96 and 2 at 3.03 Å)"}, "shortest_distances_of_other_pairs_Å": {"Pd–Pd": 3.33}, "lowest_mixture_of_other_formulas": [{"formula": "ScPdGa5", "space_group": "P4/mmm", "share_of_atoms": 0.562, "formation_energy_eV_per_atom": -0.491, "structure_is_by_analogy": true}, {"formula": "Sc3PdGa5", "space_group": "P-62m", "share_of_atoms": 0.402, "formation_energy_eV_per_atom": -0.79, "structure_is_by_analogy": true}, {"formula": "PdGa", "space_group": "P2_13", "share_of_atoms": 0.036, "formation_energy_eV_per_atom": -0.656, "structure_is_from": "the Materials Project"}], "energy_above_that_mixture_meV_per_atom": 7}, "structure": {"cell": {"a": 4.135, "b": 9.34, "c": 12.095}, "sites": [["Sc", "2a", 0, 0, 0], ["Sc", "4i", 0, 0, 0.2962], ["Pd", "4h", 0, 0.1784, 0.5], ["Ga", "2d", 0.5, 0, 0.5], ["Ga", "8l", 0, 0.285, 0.1404], ["Ga", "8l", 0, 0.3696, 0.3475]], "relaxed_in": "r²SCAN", "before_relaxation": {"source": "a calculated one from the Alexandria database", "space_group": "Immm", "cell": {"a": 4.183, "b": 9.424, "c": 12.186}, "sites": [["Sc", "2a", 0, 0, 0], ["Sc", "4i", 0, 0, 0.2951], ["Pd", "4h", 0, 0.1756, 0.5], ["Ga", "2d", 0.5, 0, 0.5], ["Ga", "8l", 0, 0.2857, 0.1412], ["Ga", "8l", 0, 0.3695, 0.349]]}}, "notes_on_the_results": {"notes": ["The relaxed crystal is itself among the listed phases, one built by analogy with a form of Lu₃Pd₂Ga₉.", "No lower state came from starting with parallel or opposed spins.", "Its electrons could fill whole bands, but these overlap the next by at least 0.79 eV."]}, "run_times": {"relaxation_and_ground_state": ["The learned potential PET-MAD, first guess at the structure, which DFT may not use (14 atoms): 12 s on 4 vCPUs (AMD EPYC).", "r²SCAN single point, 9 runs (14 atoms): from 10 s (40 k-points, spin-polarised) to 27 s (135 k-points, spin-polarised, light settings) on 4 vCPUs (AMD EPYC), summing to 2.5 min.", "r²SCAN single point, 4 runs: from 10 s (14 atoms, 384 k-points) to 24 s (28 atoms, 90 k-points, spin-polarised, light settings) on 16 vCPUs (AMD EPYC), summing to 74 s.", "r²SCAN relaxation (14 atoms, 160 k-points, 6 steps): 15 s on 16 vCPUs (AMD EPYC).", "r²SCAN single point with band energies (14 atoms, 288 k-points, bands at 166 k-points): 18 s on 16 vCPUs (AMD EPYC).", "Together these used 40 vCPU-minutes."]}}